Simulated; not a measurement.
{"formula": "Rb2PbBr3Cl", "space_group": "Immm", "property": "band gap", "method": {"name": "HSE06, without phonons or spin–orbit coupling, but for the values that name the coupling", "program": "dft", "known_error": "In our tests on ten halides of Tl or Pb, HSE06 without spin–orbit coupling missed the measured gap by 0.3 eV on average, either way."}, "notes": ["The change that spin–orbit coupling makes to the gap is from HSE06 made self-consistent with it.", "If this is a halide perovskite, its gap with the coupling is far too narrow: in our tests by 0.5 eV with germanium, and in static cubic cells by 1.1 to 2.1 with tin and 1.5 with lead.", "Coordinates of k are in the reciprocal axes of the conventional cell."], "structure": {"cell": {"a": 5.575, "b": 5.806, "c": 17.315}, "sites": [["Rb", "4i", 0, 0, 0.3638], ["Pb", "2a", 0, 0, 0], ["Br", "2d", 0.5, 0, 0.5], ["Br", "4i", 0, 0, 0.1719], ["Cl", "2b", 0, 0.5, 0.5]], "relaxed_in": "r²SCAN+rVV10", "starting_structure": "a calculated one from the Alexandria database"}, "values": {"band_gap_eV": 2.87, "gap_type": "direct", "valence_top_at": "zone-boundary point k = (0.5, 0.5, 0)", "conduction_bottom_at": "zone-boundary point k = (0.5, 0.5, 0)", "least_direct_gap_eV": 2.87, "band_gap_with_spin_orbit_eV": 2.04, "least_direct_gap_with_spin_orbit_eV": 2.04}, "ground_state": {"method": "r²SCAN+rVV10", "program": "dft", "energy_above_hull_meV_per_atom": 68, "band_gap_eV": 2.54, "band_gap_with_spin_orbit_eV": 1.72, "magnetic_order": "none"}, "run_times": {"this_property": ["HSE06 single point with band energies, 2 runs (7 atoms, bands at 1 k-point): 9 s (15 k-points) and 10 s (32 k-points) on 16 vCPUs (Intel Xeon).", "HSE06+SOC single point with band energies (7 atoms, 15 k-points, bands at 1 k-point): 43 s on 16 vCPUs (Intel Xeon).", "Together these used 17 vCPU-minutes."]}}